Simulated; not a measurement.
{"formula": "Na2LaInI6", "space_group": "R3", "property": "relaxed structure and formation energy", "method": {"name": "r²SCAN+rVV10", "program": "our DFT code"}, "notes": ["A learned potential took the relaxation's first steps, and DFT finished it. No distortion of lower symmetry was looked for, except any that an order of spins or orbitals brings, so the crystal may be unstable against one.", "The values with spin–orbit coupling rest on a further run, with no atom moved. All the others leave it out. In our tests on six compounds, our DFT code and VASP differed by 0.01 eV per atom on average in the coupling's effect on the formation energy.", "The hull is built from a list of measured and predicted phases of these elements, in the same method. Most of those were relaxed by a learned potential and then loosely by DFT, which in a few left the potential's cell as it was.", "A label such as Na1 counts that element's sites, in the structure's order.", "Our list of phases has no other structure of this formula, so none was compared.", "The gap of a halide in r²SCAN+rVV10 is typically 25 to 35% too narrow, by our tests.", "With spin–orbit coupling a gap in r²SCAN+rVV10 is usually too narrow, so it needn't be nearer the real one than the gap without."], "values": {"formation_energy_eV_per_atom": -1.344, "energy_above_hull_meV_per_atom": 58, "cohesive_energy_eV_per_atom": 3.13, "band_gap_eV": 2.66, "gap_is_direct": true, "least_direct_gap_eV": 2.66, "density_g_per_cm3": 4.25, "volume_Å3_per_atom": 41.48, "magnetic_order": "none", "formation_energy_with_spin_orbit_eV_per_atom": -1.328, "band_gap_with_spin_orbit_eV": 2.53, "least_direct_gap_with_spin_orbit_eV": 2.53, "dimensions_of_bonding": 3, "is_polar": true, "nearest_neighbours_Å": {"Na–I": 3.15, "La–I": 3.17, "In–I": 3.36}, "neighbours": {"Na1": "6 I (3 at 3.15 and 3 at 3.21 Å) [NaI₆ octahedron, angles 85 to 94°]", "Na2": "6 I (3 at 3.15 and 3 at 3.25 Å) [NaI₆ octahedron, angles 82 to 97°]", "La": "6 I (3 at 3.17 and 3 at 3.19 Å) [LaI₆ octahedron, angles 84 to 96°]", "In": "6 I (3 at 3.36 and 3 at 3.50 Å) [InI₆ octahedron, angles 81 to 104°]", "I1": "2 Na at 3.15 and 3.21 Å, 1 La at 3.17 Å and 1 In at 3.50 Å", "I2": "2 Na at 3.15 and 3.25 Å, 1 La at 3.19 Å and 1 In at 3.36 Å"}, "lowest_mixture_of_other_formulas": [{"formula": "NaI", "space_group": "Fm-3m", "share_of_atoms": 0.4, "formation_energy_eV_per_atom": -1.472, "structure_is_from": "the Materials Project"}, {"formula": "LaIn2I5", "space_group": "Pnma", "share_of_atoms": 0.4, "formation_energy_eV_per_atom": -1.148, "structure_is_from": "Alexandria"}, {"formula": "LaI3", "space_group": "Cmcm", "share_of_atoms": 0.2, "formation_energy_eV_per_atom": -1.773, "structure_is_from": "the Materials Project"}], "energy_above_that_mixture_meV_per_atom": 58}, "structure": {"cell": {"a": 8.058, "c": 22.131}, "sites": [["Na", "3a", 0, 0, 0], ["Na", "3a", 0, 0, 0.4893], ["La", "3a", 0, 0, 0.6768], ["In", "3a", 0, 0, 0.1887], ["I", "9b", 0.0078, 0.3413, 0.7504], ["I", "9b", 0.0096, 0.6258, 0.252]], "relaxed_in": "r²SCAN+rVV10", "before_relaxation": {"source": "a calculated one from the Alexandria database", "space_group": "R3", "cell": {"a": 8.232, "c": 22.628}, "sites": [["Na", "3a", 0, 0, 0], ["Na", "3a", 0, 0, 0.4902], ["La", "3a", 0, 0, 0.6792], ["In", "3a", 0, 0, 0.1895], ["I", "9b", 0.012, 0.3374, 0.752], ["I", "9b", 0.0189, 0.6348, 0.2562]]}}, "notes_on_the_results": {"notes": ["Through its 6 I, Na1 shares a face with 1 In, edges with 3 La, and corners with 6 Na (Na–I–Na 131 to 144°) and 3 In. Through its 6 I, Na2 shares a face with 1 La, edges with 3 In, and corners with 6 Na (Na–I–Na 131 to 144°) and 3 La. Through its 6 I, La shares a face with 1 Na, edges with 3 Na, and corners with 3 Na and 6 In. Through its 6 I, In shares a face with 1 Na, edges with 3 Na, and corners with 3 Na and 6 La.", "The formation energy is relative to bcc Na, double hcp La, fcc In and solid I₂.", "No moments survive from a start with parallel spins.", "The band gap is direct, at the zone-boundary point k = (0, 0, 1.5). The conduction bands are as low at the zone-boundary point k = (0.5, 0, 0.5), to within 0.01 eV. Here k is in the reciprocal axes of the conventional cell."], "on_the_method": {"known_error": "On compounds with a large volume per atom in our tests, it missed measured formation enthalpies by 0.06 eV per atom and volumes by 1.7% on average. Its competing phases and elements may have used any of our builds. Put on one zero, their energies agreed within 0.13 meV per atom in nine of ten, but about one magnetic run in fifty ended in another state."}}, "run_times": {"relaxation_and_ground_state": ["The learned potential PET-MAD, first guess at the structure, which DFT may not use (10 atoms): 12 s on 4 vCPUs (Intel Xeon).", "Our DFT code, r²SCAN+rVV10 single point, 2 runs (10 atoms): 9 s (16 k-points) and 16 s (25 k-points, spin-polarised) on 4 vCPUs (Intel Xeon).", "Our DFT code, r²SCAN+rVV10 relaxation (10 atoms, 25 k-points, 7 steps): 27 s on 4 vCPUs (Intel Xeon).", "Our DFT code, r²SCAN+rVV10 relaxation (10 atoms, 100 k-points, 2 steps): 14 s on 16 vCPUs (Intel Xeon).", "Our DFT code, r²SCAN+rVV10 single point with band energies, 2 runs (10 atoms, 25 k-points): 9 s (bands at 44 k-points) and 14 s (bands at 50 k-points) on 16 vCPUs (Intel Xeon).", "Our DFT code, r²SCAN+rVV10+SOC single point with band energies, 2 runs (10 atoms, 16 k-points): 11 s (with a search for the band edges over many further k-points) and 20 s (bands at 9 k-points) on 16 vCPUs (Intel Xeon).", "Together these used 22 vCPU-minutes."]}}